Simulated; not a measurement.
{"material": "amorphous SiO₂/largely crystalline HfO₂ with an oxide layer of 50% Cs and 50% Te", "family": "dipole layers between amorphous silica and largely crystalline hafnia", "design": {"dopant": "Te", "codopant": "Cs", "share": 50}, "added_cations_1e14_per_cm2": {"Cs": 3.63, "Te": 3.63}, "method": "Learned potentials made this structure. NEP89 quenched the two films, and PET-MAD relaxed them, and then, with every mass set to 25 u, melted the middle of the stack at 5000 K, held it at 3200 K for 4.5 ps, cooled it to 1400 K in 9 ps and then to 100 K, and relaxed it. r²SCAN in our DFT code at 500 eV (PAW, Γ point, dipole correction) then relaxed it for up to 12 steps, towards 0.12 eV/Å. Atoms tagged 0 stayed where the potentials put them, and those tagged 2 moved as one body. The undoped stacks' and crystalline oxides' values were calculated beforehand in our DFT code, with the same PAW files. A threshold shift is the vacuum step of a blank, which is the same stack with a layer of HfO₂, less this stack's.", "check_against_measurements": {"summary": "This method missed its check against measured shifts twice. At first, against the stack with no layer, only three of La, Al, Y, Mg and Sc had the right sign, where four were asked. The blank was brought in after that, and Ti, Ta, Sr and three lanthanides were tried, the last with Y standing in for them in the melt. Differences between layers were then 0.32 V off (root mean square), where 0.25 was allowed and predicting no change gives 0.44. Against the blank, ten of the 11 shifts were too negative, and two of the three measured as positive weren't reproduced. The most negative shift was about twice the largest reported for it, and for the four new elements with negative measured shifts, differences were no better than predicting none. So the check supports a large change's direction, and not its size. Most measured doses are unknown, and two values are inferred from abstracts. The other elements, and the gap, thickness and energy, are unchecked.", "properties": {"threshold shift": {"bar": "missed, with differences between layers 0.32 V off, where 0.25 was allowed and predicting no change gives 0.44, and two of three measured positive shifts not reproduced", "least_change_taken_as_resolved": "0.75 V"}}}, "limits": "There is no silicon channel, gate metal or fixed charge, and the layer was put at the interface by hand. The potentials have no explicit long-range electrostatics. PET-MAD's energies favour large dipoles more than r²SCAN's do, so it probably exaggerates differences between layers. The slab's free faces can set its gap. The melt's height is fixed by an assumed volume for each oxide, which the added thickness mostly repeats.", "zero_of_the_shifts": "The blank only adds HfO₂ to HfO₂, which should shift nothing, yet its vacuum step lies 0.26 ± 0.05 V from that of the stack with no layer, for an unknown cause. So the zero of these shifts is unsure by about that much, and those from the blank were mostly more negative than the measured ones.", "cells": 127, "threshold_shift_V": {"mean": -1.445, "standard_error": 0.093}, "added_thickness_angstrom": {"mean": 3.828, "standard_error": 0.036}, "slab_gap_r2SCAN_plus_HSE06_opening_eV": {"mean": 3.993, "standard_error": 0.059}, "energy_per_cation_from_crystalline_oxide_eV": {"mean": -1.342, "standard_error": 0.033}, "single_cells_shifts_V": [-0.5, -0.2, -1.98, -2.59, -2.23, -0.64, -0.86, -1.64, 0.27, -0.93, -0.91, -2.3, -2.51, -1.2, -1.72, -0.46, -1.6, -1.89, -0.4, -2.35, -1.76, -1.14, -2.86, -1.43, -0.05, -1.48, -2.55, -2.09, -1.43, -0.28, -1.53, -1.52, -2.61, -2.74, -0.75, -2.97, -1.42, -0.75, -0.26, -2.49, 0.78, -0.15, -1.15, -1.76, -3.93, -1.04, -3.44, -1.43, -3.08, -1.04, -0.95, -1.71, -0.71, -0.61, -1.0, -1.4, -3.0, -1.96, -2.33, -0.78, -1.14, 0.43, -0.18, -1.14, -2.19, -2.22, -1.6, -0.52, -0.87, -0.58, -1.39, -0.05, -2.09, -0.89, -1.47, -2.89, -1.57, -1.81, -1.24, -1.82, -2.04, 1.22, -4.04, -2.0, -1.27, -2.66, -2.68, -0.36, -0.49, -2.29, -0.52, -1.81, -0.7, -3.32, -1.21, 0.19, -2.63, -3.34, -2.12, -2.99, -3.07, -4.87, -2.61, -1.02, -0.08, -0.66, 0.24, -1.12, -1.65, -0.82, -0.62, -1.0, -2.11, -0.75, -2.12, -1.56, -1.85, 0.05, -1.07, -0.49, -0.53, -0.6, -2.01, 0.53, -1.99, -0.64, -1.29], "report": "Means over 127 cells, each ± its standard error. Learned potentials melted, quenched and relaxed them, and r²SCAN relaxed their middles further.\nLeft out: 1 because an atom of the melt reached an outer face.\nThreshold shift from the blank: −1.44 ± 0.09 V. Single cells scatter by 1.05 V, with quartiles of −2.11, −1.42 and −0.68 V.\nThat is a dipole of −0.53 ± 0.03 D for each added cation, counted positive where the hafnia's side is positive.\nFrom the stack with no layer, the shift would be −1.18 ± 0.10 V. The check against measurements didn't settle which zero is better.\nFormal ionic charges on the same atoms, with no electronic screening, would give −7.90 ± 0.39 V from the blank.\nIn 4 of the cells, HSE06 at fixed atoms moves the shift by −0.07 ± 0.03 V. That isn't included.\nNo measured shift was compared for Cs.\nNo measured shift was compared for Te.\nCs: effective coordination number 6.0, with Cs–O bonds of 3.10 Å. Of its oxygens, 46% also bind Si and 46% Hf. Its depths have a standard deviation of 1.9 Å.\nTe: effective coordination number 3.2, with Te–O bonds of 1.91 Å. Of its oxygens, 17% also bind Si and 63% Hf. Its depths have a standard deviation of 1.7 Å.\nAgainst the stack with no layer, Si–O–Si bridges change by +2.2 ± 0.2 a cell, and oxygens on just one Si by −4.2 ± 0.3. Against the blank, whose HfO₂ itself opens about two bridges, they change by +4.3 ± 0.1 and −8.3 ± 0.3.\nThickness added to the stack with no layer: +3.83 ± 0.04 Å. The melt was held 3.68 Å taller, by an assumed 50.8 Å³ for each added cation with its oxygen, so this thickness mostly repeats an input.\nGap of the whole slab: 3.99 ± 0.06 eV, against 5.09 in the blank. It is r²SCAN's mean of 2.94 eV, plus the 1.05 eV that HSE06 adds in 4 of the cells.\nIn r²SCAN the highest filled state lies 89% on O, 6% on Te, with 23% in the two unmelted outer layers. In r²SCAN the lowest empty state lies 48% on O, 39% on Te, 6% on Si, with 10% in the two unmelted outer layers. A state's shares are as our DFT code divides it among the atoms, and another division would give other shares.\nEnergy to take in a cation from Cs₂O (space group 166, relaxed in r²SCAN in VASP) and TeO₂ (space group 61, relaxed in r²SCAN in VASP): −1.34 ± 0.03 eV. It includes what the fast quench leaves in the glass.\nr²SCAN's root mean square force on the melted atoms was 0.37 eV/Å before it relaxed them. The largest force left in a cell has a median of 0.11 eV/Å, and is at most 2.83.", "run_times": ["melt and quench of 2 cells with the learned potential PET-MAD, 64 runs (162 atoms): 2,031 to 5,428 s each on 4 vCPUs (AMD EPYC, Intel Xeon).", "r²SCAN relaxation in our DFT code, 127 runs (162 atoms): 138 to 1,164 s each on 16 vCPUs (AMD EPYC, Intel Xeon).", "HSE06 single point in our DFT code, 4 runs (162 atoms): 661 to 1,314 s each on 16 vCPUs (AMD EPYC, Intel Xeon)."]}